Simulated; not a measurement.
{"formula": "ScAm2TaO6", "space_group": "P2_1/c", "property": "magnetic ordering temperature, exchange couplings and magnons", "method": {"name": "r²SCAN fit to collinear orders' energies, with a classical Monte Carlo", "program": "The DFT code and UppASD 6.0.2", "known_error": "Our tests had too few crystals with such spins to give its error."}, "notes": ["The couplings are from the energies of collinear orders, with the relaxed crystal held. 23 runs were made, in cells of up to 40 atoms. The k-meshes have 36 to 72 points.", "The Curie–Weiss temperature is much rougher than an ordering temperature, and can have the wrong sign where couplings compete.", "With the same couplings, quantum spins S would have mean-field and Curie–Weiss temperatures (S + 1)/S times as large as these classical ones.", "The remaining notes are on the crystal's structure and ground state.", "Rough estimates, from structures that learned potentials relaxed, put some other structures of this formula higher, and DFT didn't calculate them.", "Nearly all the compounds of Am from which the hull is built are copies of like elements' compounds, so a missing competing phase is likelier than usual.", "A partly filled 5f shell has several states in r²SCAN, and a calculation can end in one that is up to 0.1 eV per atom above the lowest, with another gap and another ranking of the magnetic orders. In our tests against measurement, r²SCAN bound trivalent americium too weakly, by about 0.8 eV for each Am atom, and tetravalent by 0.4. So it can make americium divalent where it really isn't.", "The ground state's moments on americium are the spins alone, without the orbital moments that spin–orbit coupling brings. In trivalent americium, the usual kind, the orbital moment cancels the spin, so americium may really have no moment.", "r²SCAN puts the filled 5f levels of americium too high and the empty ones too low, so the real gap may be much wider than r²SCAN's, as it was by 1.5 to 2 eV in our tests of three dioxides.", "With spin–orbit coupling a gap in r²SCAN is usually too narrow, so it needn't be nearer the real one than the gap without.", "r²SCAN can choose the wrong magnetic order, or give one to a crystal that really has none."], "caution": "Some of these results are doubtful; see the notes after them.", "values": {"neel_temperature_K": null}, "structure": {"cell": {"a": 5.676, "b": 5.73, "c": 9.826, "beta": 125.2}, "sites": [["Sc", "2a", 0, 0, 0], ["Am", "4e", 0.2613, 0.0387, 0.7497], ["Ta", "2d", 0.5, 0, 0.5], ["O", "4e", 0.178, 0.016, 0.2568], ["O", "4e", 0.2668, 0.7136, 0.0411], ["O", "4e", 0.3318, 0.2258, 0.0437]], "relaxed_in": "r²SCAN", "starting_structure": "a guess, made by putting other elements into another crystal's structure, with its cell estimated from like compounds, by learned potentials and a fit to DFT's volumes"}, "ground_state": {"method": "r²SCAN", "program": "dft", "energy_above_hull_meV_per_atom": 0, "magnetic_order": "antiferromagnetic"}, "notes_on_the_results": {"notes": ["Because of the f moments of Am, none of the figures below is given as a value.", "They are fitted to E = −Σ J e·e over pairs of unit vectors, so a positive J favours parallel spins. There are 14 couplings, out to 6.9 Å, which take in those of longer bonds. Of the couplings, 1 is too small to tell from none, and taken as none. The fit misses the energies by 0.41 meV per spin, where those energies span 24 meV per spin. So large a misfit could hide weak couplings that matter, so the results are rough. The spins are Am 7.0 μB, by the orders' net moments. Spin–orbit coupling is left out, and the functional describes the f moments of Am badly, so what follows may be far from the truth.", "The chief couplings in meV, each with the first atom's number of such neighbours and how their spins lie: Am–Am −2.98 (2 at 3.94 Å, opposed), −2.60 (1 at 4.04 Å, opposed), −1.35 (1 at 4.04 Å, opposed), −2.25 (2 at 4.13 Å, opposed), +0.68 (2 at 5.48 Å, parallel), +0.96 (2 at 5.68 Å, parallel), +0.97 (2 at 5.73 Å, parallel), +0.43 (2 at 5.93 Å, parallel), +0.34 (2 at 5.93 Å, parallel), −4.61 (1 at 6.64 Å, opposed), −2.00 (1 at 6.64 Å, opposed), −1.56 (1 at 6.85 Å, opposed), −0.75 (1 at 6.87 Å, opposed).", "All of one atom's couplings add up to: Am +30.1 meV. In such a sum each counts as positive where it favours this order. In the model, parallel spins lie 23 meV per spin above this order, with the structure held.", "In the model this order is stable against every small turn, so no spiral, canting or other order lies lower.", "In a classical Monte Carlo (UppASD) it orders at 96 K, against 116 K in mean field. The Curie–Weiss temperature is −64 K for these classical spins.", "Magnons, by UppASD's linear spin-wave theory without anisotropy: their band is 10 meV wide, and long waves travel at 3.6 km/s in the fastest direction and 2.9 in the slowest."]}, "run_times": {"this_property": ["r²SCAN single point, 23 runs (spin-polarised): from 29 s (40 atoms, 36 k-points) to 80 s (40 atoms, 40 k-points) on 16 vCPUs (Intel Xeon), summing to 20 min.", "UppASD, classical Heisenberg Monte Carlo temperature scan with the model's ground state and spin waves (4 spins and 40 couplings per cell, supercells of some thousands of spins): 16 s on 16 vCPUs (AMD EPYC).", "Together these used 5.5 vCPU-hours."]}}